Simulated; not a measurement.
{"formula": "KCr(PO4)F", "space_group": "Pna2_1", "property": "Bader charges", "method": {"name": "r²SCAN+U (U = 1 eV on Cr), with Bader's analysis of the density", "program": "our DFT code", "known_error": "In our tests on over 100 crystals, our DFT code's and VASP's mean charges of an element differed by 0.01 e in the median, and by about 0.3 e at most, in perchlorates, where our DFT code's match a calculation with all the electrons."}, "notes": ["A Bader charge is not an oxidation state: in a salt it's usually smaller, and in an alloy it also counts how the atoms share the space.", "Our own script averages the atoms' charges, and gives any maximum of the density on a bond between two like atoms of a non-metal or metalloid to those atoms.", "The remaining notes are on the crystal's structure and ground state.", "In our tests on oxides, the gap in r²SCAN with a U missed measured ones by 0.5 eV on average, and was about as often too wide as too narrow.", "r²SCAN+U can choose the wrong magnetic order, or give one to a crystal that really has none."], "caution": "The crystal's structure or ground state is in some doubt; see the notes after the results.", "values": {"mean_charges_e": {"K": 0.89, "Cr": 2.0, "P": 3.88, "O": -1.51, "F": -0.75}, "mean_basin_volumes_Å3": {"K": 19.7, "Cr": 7.6, "P": 2.8, "O": 15.3, "F": 13.0}}, "structure": {"cell": {"a": 12.74, "b": 6.339, "c": 10.546}, "sites": [["K", "4a", 0.1045, 0.1989, 0], ["K", "4a", 0.1197, 0.7755, 0.2548], ["Cr", "4a", 0.1149, 0.499, 0.5528], ["Cr", "4a", 0.2473, 0.752, 0.8043], ["P", "4a", 0.0003, 0.3286, 0.3028], ["P", "4a", 0.1826, 0.0023, 0.5526], ["O", "4a", 0.0104, 0.5331, 0.6829], ["O", "4a", 0.0144, 0.4838, 0.4143], ["O", "4a", 0.0955, 0.8135, 0.8229], ["O", "4a", 0.0989, 0.1909, 0.2862], ["O", "4a", 0.1121, 0.1927, 0.5792], ["O", "4a", 0.1126, 0.8095, 0.5238], ["O", "4a", 0.2437, 0.5396, 0.9382], ["O", "4a", 0.2438, 0.456, 0.1655], ["F", "4a", 0.2278, 0.5296, 0.6783], ["F", "4a", 0.2276, 0.4779, 0.4252]], "relaxed_in": "r²SCAN+U (U = 1 eV on Cr)", "starting_structure": "a measured one from the Crystallography Open Database"}, "ground_state": {"method": "r²SCAN+U", "program": "our DFT code", "energy_above_hull_meV_per_atom": 0, "magnetic_order": "ferromagnetic", "kind_of_order_is_decided_in_this_method": false}, "notes_on_the_results": {"notes": ["The basins leave out 2% of the cell, where the density is under 0.001 electrons per bohr³.", "The remaining notes are on the crystal's structure and ground state.", "The magnetic order is undecided, since the lowest states are too close to rank with confidence.", "The gap depends on the order: in r²SCAN+U and on the same k-points, another state, with opposed spins and no net moment, has a gap that is 0.10 eV wider."]}, "run_times": {"this_property": ["Our DFT code, r²SCAN+U single point with Bader charges (64 atoms, 54 k-points, spin-polarised): 2.4 min on 16 vCPUs (AMD EPYC)."]}}